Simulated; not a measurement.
{"formula": "SrMgSn6", "space_group": "Amm2", "property": "plasma frequency and Fermi velocity", "method": {"name": "r²SCAN", "program": "The DFT code and BoltzTraP2 26.3.1", "known_error": "In our tests on 28 metals, its plasma frequencies missed the measured ones by 13% in the median and were mostly too high, most of all in the magnets Fe and FeSn, at 1.7 and 2.6 times the measured."}, "notes": ["BoltzTraP2 interpolated the bands from 1024 irreducible k-points. The sums over the Fermi surface are at 300 K, without spin–orbit coupling. The plasma frequency is Drude's, unscreened. All electrons are taken to have one mean free path λ, which isn't calculated. Correlations that make electrons heavier are left out.", "The remaining notes are on the crystal's structure and ground state.", "r²SCAN puts grey tin, the reference for Sn, about 0.1 eV per atom too far below white tin, the metal (against the real difference in Mehl et al., arXiv:2010.07168). So a metal's formation energy can be about 0.1 eV too high for each Sn atom, as our fit to measured intermetallics also finds, with a wide scatter. That changes its energy above the hull only where elemental Sn is a competing phase."], "values": {"plasma_frequency_eV": 3.87, "rms_fermi_velocity_1e5_m_per_s": 6.22, "resistivity_times_mean_free_path_1e-16_ohm_m2": 22.5, "lowest_plasma_frequency_eV": 3.46, "highest_plasma_frequency_eV": 4.21, "resistivity_times_mean_free_path_along_best_axis_1e-16_ohm_m2": 19.8, "resistivity_times_mean_free_path_along_worst_axis_1e-16_ohm_m2": 26.4}, "structure": {"cell": {"a": 4.529, "b": 8.619, "c": 11.874}, "sites": [["Sr", "2a", 0, 0, 0], ["Mg", "2b", 0.5, 0, 0.2638], ["Sn", "2a", 0, 0, 0.456], ["Sn", "2b", 0.5, 0, 0.7816], ["Sn", "4d", 0, 0.2399, 0.2622], ["Sn", "4e", 0.5, 0.218, 0.5853]], "relaxed_in": "r²SCAN", "starting_structure": "a calculated one from the Alexandria database"}, "ground_state": {"method": "r²SCAN", "program": "dft", "energy_above_hull_meV_per_atom": 139, "magnetic_order": "none"}, "notes_on_the_results": {"notes": ["The plasma frequency is 4.21 eV along b, 3.92 along a and 3.46 along c, with a root mean square of 3.87. On their own k-mesh, these sums have 0.43 states per eV and atom at the Fermi level.", "The resistivity times λ is 19.8 × 10⁻¹⁶ Ω m² along b, 22.1 along a and 26.4 along c, with a harmonic mean of 22.5."]}, "run_times": {"this_property": ["r²SCAN single point with band energies (8 atoms, 224 k-points, bands at 64 k-points): 32 s on 4 vCPUs (AMD EPYC).", "r²SCAN single point with band energies, 6 runs (8 atoms, 224 k-points): from 15 s (bands at 160 k-points) to 38 s (bands at 1,024 k-points) on 16 vCPUs (AMD EPYC), summing to 2.2 min.", "BoltzTraP2, band interpolation and Boltzmann transport, 4 runs (8 atoms, 5 bands): from 6 s (64 irreducible k-points) to 10 s (1,024 irreducible k-points) on 4 vCPUs (AMD EPYC), summing to 32 s.", "Together these used 40 vCPU-minutes."]}}